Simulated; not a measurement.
{"formula": "K5TlF6", "space_group": "C2/m", "property": "refractive index and optical absorption", "method": {"name": "r²SCAN by independent particles, moved to HSE06's gap, without excitons, local fields, phonons or spin–orbit coupling", "program": "dft", "known_error": "In our tests on 54 crystals with direct gaps over 1.2 eV, it missed the refractive index measured below the gap by 3% on average, while Abbe numbers were about a quarter too high, and absorption near the edge was often only half the measured."}, "notes": ["If p, d or f levels of Tl form a band edge, spin–orbit coupling mixes them, which can shrink the spread between polarisations.", "The onsets share the error of HSE06's gap. In our tests on ten halides of Tl or Pb, HSE06 without spin–orbit coupling missed the measured gap by 0.3 eV on average, either way.", "In our tests on five halides of Tl or Pb, HSE06's gap with the coupling was 0.4 to 1.0 eV narrower than the measured one.", "Coordinates of k are in the reciprocal axes of the conventional cell.", "The remaining notes are on the crystal's structure and ground state.", "Without spin–orbit coupling, the gap in r²SCAN of a halide of Tl or Pb is typically about 10% too narrow.", "With spin–orbit coupling a gap in r²SCAN is usually too narrow, so it needn't be nearer the real one than the gap without."], "caution": "Some of these results are doubtful; see the notes after them.", "structure": {"cell": {"a": 6.57, "b": 11.376, "c": 6.569, "beta": 109.5}, "sites": [["K", "2a", 0, 0, 0], ["K", "4g", 0, 0.3349, 0], ["K", "4h", 0, 0.1669, 0.5], ["Tl", "2d", 0, 0.5, 0.5], ["F", "4i", 0.2431, 0, 0.7545], ["F", "8j", 0.2442, 0.1708, 0.2453]], "relaxed_in": "r²SCAN", "starting_structure": "a calculated one from the Alexandria database"}, "values": {"refractive_index_at_long_wavelengths": 1.52, "electronic_permittivity": 2.32, "refractive_index_at_589_nm": 1.54, "birefringence_at_long_wavelengths": 0.0, "birefringence_at_589_nm": 0.001, "abbe_number": 43, "onset_of_direct_absorption_at_1_per_μm_eV": 6.12, "onset_above_band_gap_eV": 0.04, "onset_of_direct_absorption_at_10_per_μm_eV": 6.27, "direct_absorption_at_589_nm_per_μm": 0, "efficiency_of_an_ideal_solar_cell_0.5_μm_thick_by_direct_absorption_percent": 0.0}, "ground_state": {"method": "r²SCAN", "program": "dft", "energy_above_hull_meV_per_atom": 9, "magnetic_order": "none"}, "notes_on_the_results": {"notes": ["Every transition is moved up by 0.85 eV, which makes the least direct gap 6.12 eV, as in HSE06. The band gap in HSE06 is 6.08 eV, and without phonons nothing is absorbed between the two.", "The transition across r²SCAN's least direct gap, at the zone-boundary point k = (0, 0, 0.5), is allowed: its Kane energy 2|p|²/m is 2.13 eV, as a mean over polarisations.", "Some polarisation reaches 1 per μm at 6.12 eV, and at 6.24 eV all of them do, a spread of 0.12 eV. The first polarisation lies perpendicular to the ab plane and the last along b, 90° apart.", "Up to 13 eV, the mean ε₂, smoothed by 0.1 eV, has 5 peaks, of which the lowest in energy and the most prominent are 3.1 at 6.5 eV, 3.5 at 6.9 eV, 2.9 at 8.6 eV and 2.0 at 10.9 eV.", "Spin–orbit coupling, which is left out, narrows the least direct gap by 0.35 eV, and may move the onsets by as much."]}, "run_times": {"this_property": ["HSE06 single point with band energies (12 atoms, 3×3×3 k-mesh, bands at 7 k-points): 18 s on 16 vCPUs (Intel Xeon).", "r²SCAN single point with independent-particle optics (12 atoms, 84 k-points, 96 bands, k·p interpolation between the k-points): 66 s on 4 vCPUs (Intel Xeon).", "r²SCAN single point with independent-particle optics (12 atoms, 84 k-points, 1 k-point for the optics, 28 empty bands): 25 s on 4 vCPUs (Intel Xeon).", "Together these used 11 vCPU-minutes."]}}